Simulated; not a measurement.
{"formula": "Ni3Mo2O8(SeO3)", "space_group": "P-1", "property": "a calculation that gave no result", "of": {"calculation": "magnetocrystalline anisotropy", "settings": {"functional": "r2SCAN", "self-consistent": false}}, "method": {"name": "magnetocrystalline anisotropy, for the crystal as relaxed in r²SCAN+U (U = 2.4 eV on Ni and 2.7 eV on Mo)", "program": "dft"}, "notes": ["The remaining notes are on the crystal's structure and ground state.", "In our tests on oxides of divalent Mn or Ni, the gap in r²SCAN with a U was mostly too narrow, by up to 1.8 eV.", "r²SCAN+U can choose the wrong magnetic order, or give one to a crystal that really has none."], "caution": "The crystal's structure or ground state is in some doubt; see the notes after the results.", "structure": {"cell": {"a": 6.47, "b": 6.474, "c": 9.998, "alpha": 74.05, "beta": 86.36, "gamma": 84.83}, "sites": [["Ni", "2i", 0.037, 0.3052, 0.1268], ["Ni", "2i", 0.2281, 0.6858, 0.6135], ["Ni", "2i", 0.3317, 0.322, 0.8699], ["Mo", "2i", 0.1126, 0.711, 0.2331], ["Mo", "2i", 0.2146, 0.2842, 0.4993], ["Se", "2i", 0.4679, 0.8559, 0.8196], ["O", "2i", 0.0108, 0.3621, 0.9124], ["O", "2i", 0.066, 0.9871, 0.1908], ["O", "2i", 0.086, 0.3432, 0.3248], ["O", "2i", 0.1248, 0.6506, 0.4343], ["O", "2i", 0.203, 0.0079, 0.557], ["O", "2i", 0.2177, 0.3515, 0.6736], ["O", "2i", 0.2837, 0.6668, 0.816], ["O", "2i", 0.3317, 0.9944, 0.9163], ["O", "2i", 0.3543, 0.3084, 0.0713], ["O", "2i", 0.3736, 0.6702, 0.1951], ["O", "2i", 0.4706, 0.3191, 0.4436]], "relaxed_in": "r²SCAN+U (U = 2.4 eV on Ni and 2.7 eV on Mo)", "starting_structure": "a measured one from the Crystallography Open Database"}, "ground_state": {"method": "r²SCAN+U", "program": "dft", "energy_above_hull_meV_per_atom": 0, "magnetic_order": "ferromagnetic", "kind_of_order_is_decided_in_this_method": false}, "notes_on_the_results": {"notes": ["The anisotropy is not settled, since the spins' response to spin–orbit coupling comes out unstable. An unstable response may be the method's fault, or the calculated collinear order may be no minimum.", "The remaining notes are on the crystal's structure and ground state.", "The magnetic order is undecided, since the lowest states are too close to rank with confidence.", "The gap depends on the order: in r²SCAN+U and on the same k-points, another state, with opposed spins and no net moment, has a gap that is 0.14 eV wider."]}, "run_times": {"this_calculation": ["r²SCAN single point with force-theorem magnetic anisotropy, stopped by an error, 3 runs (34 atoms, 24 k-points, spin-polarised): 76 s to 3.2 min each on 16 vCPUs (AMD EPYC), summing to 6.0 min."]}}